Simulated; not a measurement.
{"formula": "La2FeSi", "space_group": "R3m", "property": "relaxed structure and formation energy", "method": {"name": "r²SCAN+rVV10", "program": "dft", "known_error": "On layered crystals in our tests, it missed measured formation enthalpies by 0.08 eV per atom and volumes by 1.9% on average. Its competing phases and elements may have used any of our builds. Put on one zero, their energies agreed within 0.13 meV per atom in nine of ten, but about one magnetic run in fifty ended in another state."}, "notes": ["A learned potential took the relaxation's first steps, and DFT finished it. No distortion of lower symmetry was looked for, except any that an order of spins or orbitals brings, so the crystal may be unstable against one.", "The hull is built from a list of measured and predicted phases of these elements, in the same method. Most of those were relaxed by a learned potential and then loosely by DFT, which in a few left the potential's cell as it was.", "In our tests the cohesive energies of 22 transition metals missed by 0.4 eV per atom on average, and a compound carries its elements' errors in proportion.", "The states at the Fermi level are averaged over about 0.1 eV.", "A label such as La1 counts that element's sites, in the structure's order.", "The formation energy is relative to double hcp La, ferromagnetic bcc Fe and diamond Si.", "Our list of phases has no other structure of this formula, so none was compared.", "r²SCAN puts the magnetic metals Cr, Fe and Co too low in energy beside many of their compounds, so one that has been made can seem unstable, most of all where that element is among its competing phases. In our tests, the formation energies of CoSb, Co₂P, Zr₂Co, HfCo₂, FeGe, FeSi and Cr₃Si lay about 0.1 to 0.2 eV per atom above measured ones, but those of Pt's alloys with Cr or Fe (CrPt₃, FePt, FePt₃ and Fe₃Pt) lay about as far below.", "r²SCAN+rVV10 can give a metal moments that are too large, or that the real one lacks, and can choose the wrong order."], "structure": {"cell": {"a": 4.127, "c": 22.972}, "sites": [["La", "3a", 0, 0, 0], ["La", "3a", 0, 0, 0.1748], ["Fe", "3a", 0, 0, 0.4195], ["Si", "3a", 0, 0, 0.7553]], "relaxed_in": "r²SCAN+rVV10", "before_relaxation": {"source": "a calculated one from the Alexandria database", "space_group": "R3m", "cell": {"a": 4.085, "c": 23.026}, "sites": [["La", "3a", 0, 0, 0], ["La", "3a", 0, 0, 0.1648], ["Fe", "3a", 0, 0, 0.4156], ["Si", "3a", 0, 0, 0.7492]]}}, "values": {"formation_energy_eV_per_atom": -0.288, "energy_above_hull_meV_per_atom": 169, "cohesive_energy_eV_per_atom": 4.84, "band_gap_eV": 0.0, "states_at_fermi_level_per_eV_per_atom": 0.7, "unenhanced_sommerfeld_coefficient_mJ_per_K2_per_mol_of_atoms": 1.65, "density_g_per_cm3": 5.32, "volume_Å3_per_atom": 28.24, "magnetic_order": "antiferromagnetic", "kind_of_order_is_decided_in_this_method": true, "net_moment_μB_per_formula_unit": 0.0, "dimensions_of_bonding": 2, "is_polar": true, "nearest_neighbours_Å": {"Fe–Si": 2.38, "La–Fe": 3.1, "La–Si": 3.1}, "neighbours": {"La1": "3 Fe at 3.10 Å and 3 Si at 3.13 Å", "La2": "3 Si at 3.10 Å and 3 Fe at 3.14 Å", "Fe": "3 Si at 2.38 Å and 6 La (3 at 3.10 and 3 at 3.14 Å)", "Si": "3 Fe at 2.38 Å and 6 La (3 at 3.10 and 3 at 3.13 Å)"}, "lowest_mixture_of_other_formulas": [{"formula": "La5Si3", "space_group": "I4/mcm", "share_of_atoms": 0.667, "formation_energy_eV_per_atom": -0.685, "structure_is_from": "the Materials Project"}, {"formula": "Fe", "share_of_atoms": 0.25}, {"formula": "La", "share_of_atoms": 0.083}], "energy_above_that_mixture_meV_per_atom": 169}, "notes_on_the_results": {"notes": ["The strongest bonds, judged by their lengths, form layers, and the shortest contact between those is La–La at 4.35 Å."]}, "run_times": {"relaxation_and_ground_state": ["The learned potential PET-OMat, first guess at the structure, which DFT may not use (4 atoms): 9 s on 4 vCPUs (AMD EPYC).", "r²SCAN+rVV10 single point, 7 runs: from 8 s (4 atoms, 400 k-points, light settings) to 38 s (4 atoms, 392 k-points, spin-polarised, light settings) on 4 vCPUs (AMD EPYC), summing to 2.3 min.", "r²SCAN+rVV10 single point, 6 runs (spin-polarised): from 15 s (8 atoms, 200 k-points, light settings) to 45 s (16 atoms, 128 k-points, light settings) on 16 vCPUs (AMD EPYC), summing to 2.1 min.", "r²SCAN+rVV10 relaxation, 3 runs (spin-polarised): from 14 s (8 atoms, 196 k-points, 4 steps) to 45 s (4 atoms, 2,048 k-points, 4 steps) on 16 vCPUs (AMD EPYC), summing to 81 s.", "r²SCAN+rVV10 single point with band energies (8 atoms, 432 k-points, bands at 111 k-points, spin-polarised): 50 s on 16 vCPUs (AMD EPYC).", "Together these used 78 vCPU-minutes."]}}